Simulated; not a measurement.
{"formula": "Ta2Nb5W", "space_group": "I4/mmm", "property": "optical response and colour of a metal", "method": {"name": "r²SCAN", "program": "dft", "known_error": "In our tests on 21 metals, its reflectance near 633 nm missed the measured one by 4 percentage points in the median, but by 19 to 28 in copper, TiN and AuAl₂, and in an earlier test by 38 in VN."}, "notes": ["The spectrum is that of independent particles, without local fields or spin–orbit coupling. The free electrons' damping isn't calculated, but taken as 0.1 eV. The transitions between bands are smeared by 0.1 eV, and their lifetimes, which would smooth peaks and dips, are left out.", "A reflectance is a flat surface's at normal incidence, and the colour is that of its mirror reflection in daylight. They and ε are means over polarisations. The film is free-standing and has that mean ε, and the sunlight is AM1.5G. The sphere is far smaller than the wavelength, and a value for a range is a mean over photon energy.", "The lowest plasmon is taken as the first energy at which ε₁ rises through zero with an ε₂ under 2, or under 5 if that zero is sharp. The strongest peak of energy loss can lie far higher. Over 8 eV ε₁ often grazes zero, so the plasmon can be many eV wide, and another zero could have counted. Its energy hasn't been tested against measurement."], "values": {"unscreened_plasma_energy_of_free_electrons_eV": 7.63, "least_unscreened_plasma_energy_over_polarisations_eV": 6.88, "polarisation_of_plasmon_and_onset": "across c", "lowest_plasmon_eV": 11.51, "interband_onset_eV": null, "reflectance_percent": {"450 nm": 53, "550 nm": 52, "633 nm": 52, "650 nm": 53}, "permittivity_at_633_nm": {"ε1": -0.73, "ε2": 18}, "interband_ε2": {"0.5 eV": 57, "0.75 eV": 17, "1 eV": 9.8, "1.25 eV": 9.8, "1.5 eV": 12, "2 eV": 17, "3 eV": 20, "5 eV": 24}, "plasmonic_quality_−ε1/ε2_at_633_nm": 0.04, "colour_CIELAB": {"L*": 77, "a*": 1, "b*": -1, "C*": 1}, "sunlight_absorbed_by_an_opaque_piece_percent": 32, "daylight_through_a_10_nm_film_percent": 23, "width_of_hyperbolic_range_eV": 0.0, "absorption_of_a_small_sphere_in_water_um2_per_um3": {"400 to 700 nm": 13, "700 to 1350 nm": 5.1}, "mean_interband_ε2_from_800_to_2500_nm": 16}, "structure": {"cell": {"a": 4.64, "c": 13.154}, "sites": [["Ta", "4e", 0, 0, 0.2509], ["Nb", "2a", 0, 0, 0], ["Nb", "8g", 0, 0.5, 0.1222], ["W", "2b", 0, 0, 0.5]], "relaxed_in": "r²SCAN", "starting_structure": "a calculated one from the Alexandria database"}, "ground_state": {"method": "r²SCAN", "program": "dft", "energy_above_hull_meV_per_atom": 20, "magnetic_order": "none"}, "notes_on_the_results": {"notes": ["The free electrons' plasma energy is 7.63 eV (8.0 across c and 6.9 along c). The plasmon is given for light polarised across c, where the crystal conducts best. That polarisation's ε₁ first rises through zero at 2.07 eV, but with an ε₂ of 18 that is too damped to count as a plasmon. The lowest zero that is sharp, or has little loss, is the plasmon at 11.51 eV.", "Up to 8 eV, the mean ε₂ of the transitions between bands has local peaks of 20 at 2.8 eV and 24 at 5.0 eV. For light polarised across c, the ε₂ of the transitions between bands is already over 1 at 0.3 eV, the lowest energy that is looked at, so no onset is given. A clear window, in which it stays under 1 just above the plasmon, is looked for only where the plasmon lies under 5 eV.", "Between 0.5 and 5 eV, a small sphere of it in water absorbs with its most prominent peak at 3.92 eV, where its cross-section for each volume is 28 μm² per μm³ and ε is 0.25 + 13i for the polarisation that absorbs most. The sphere's plasmon needs ε₁ near −3.5 and a small ε₂.", "From 4.87 eV to 4.99 eV, ε₁ is negative for one polarisation and positive for another, and that is the widest of several such stretches. But to count as hyperbolic it has to be larger in size than ε₂ in both, and no such range is 0.05 eV wide. Within that stretch it comes nearest at 4.93 eV, where ε is −1.7 + 23i across c and 1.9 + 24i along c."]}, "run_times": {"this_property": ["r²SCAN single point with independent-particle optics (8 atoms, 400 k-points, 200-point k-mesh for the optics, 139 bands, k·p interpolation between the k-points): 78 s on 4 vCPUs (AMD EPYC)."]}}